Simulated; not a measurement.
{"material": "amorphous Ta₇₅Ga₂₅ oxide", "family": "optical oxide films and glasses", "design": {"base": "Ta", "second": "Ga", "second_percent": 25, "third": null, "third_percent": 0, "fourth": null, "fourth_percent": 0}, "nominal_atomic_percent": {"Ga": 7.69, "O": 69.23, "Ta": 23.08}, "method": "One cell of this glass, which learned potentials quenched from the melt and DFT then relaxed. One cell's values scatter about the glass's. Springs kept the hot anions from pairing. So fast a quench leaves more disorder than a real glass has, and the composition may really crystallise or unmix. VASP then calculated the cells in r²SCAN+rVV10 at one k-point, without spin. A cell counts as relaxed if no force is over 0.15 eV/Å. A learned potential proposes how the ions follow a strain or a field, and directions in which it slides are pinned. That can leave one cell's modulus a fifth too high. The moduli are Voigt's averages, an upper bound. Neighbours are counted within 1.32 times the cation's usual distance to its three nearest anions, and their means are over the cations. The mean bond length averages each kind of bond's median. The formation energy is from the elements' crystals and molecules, whose runs had their own cutoff and k-meshes, with no correction. The electrons' responses are plain r²SCAN's. The spectrum is of independent electrons on a finer mesh, with the empty bands raised by HSE06's shift. Tauc's line is fitted where α is 30,000 to 200,000 per cm, and no gap is given where it ends well below the cells' lowest transitions. The index is at 633 nm, from ε∞ in a finite field, with that spectrum's dispersion.", "check_against_measurements": {"summary": "Against measurements on dense films and bulk glasses of oxides and oxynitrides, this method's mean error, and its root-mean-square error in a change, were: density 1% low and 5% (45 cases); Young's modulus 18% low and 21% (29 cases); index 1% high and 3% (34 cases); dielectric constant κ 3% low and 37% (76 cases); Tauc gap 13% low and 23% (31 cases, and 1 with no value). Over amorphous materials of all sorts, they were 1% high and 2% for 50 bond lengths, and 1% high and 13% for 53 coordination numbers. No formation energy or thermal conductivity was compared.", "properties": {"density": {"bar": "met", "least_change_taken_as_resolved": "12%"}, "Young's modulus": {"bar": "missed, with an error in a change of 21% (23% among films), against a bar of 11% and 64% for predicting no change", "least_change_taken_as_resolved": "26%"}, "refractive index": {"bar": "missed, with an error in a change of 4.1% among films, against a bar of 3.5% and 19% for predicting no change", "least_change_taken_as_resolved": "7%"}, "dielectric constant κ": {"bar": "missed, with an error in a change of 37% (45% among films), against a bar of 15% and 90% for predicting no change", "least_change_taken_as_resolved": "57%"}, "Tauc gap": {"bar": "missed, with an error in a change of 23%, against a bar of 9% and 39% for predicting no change", "least_change_taken_as_resolved": "26%"}, "mean bond length": {"bar": "missed, with an error in a change of 2.7% among films, against a bar of 2% and 22% for predicting no change", "least_change_taken_as_resolved": "4%"}, "mean coordination number": {"bar": "missed, with an error in a change of 13% (15% among films), against a bar of 10% and 69% for predicting no change", "least_change_taken_as_resolved": "17%"}}}, "atoms_in_the_cell": {"Ga": 8, "O": 72, "Ta": 24}, "density_g_per_cm3": 7.036, "youngs_modulus_gpa": 100.901, "mean_coordination": 5.344, "mean_bond_length_angstrom": 1.936, "formation_energy_ev_per_atom": -2.83, "static_dielectric_constant": 17.508, "refractive_index": 2.046, "tauc_gap_ev": 4.888, "bulk_modulus_gpa": 67.998, "shear_modulus_gpa": 40.274, "electronic_dielectric_constant": 4.025, "hse06_gap_between_levels_at_gamma_ev": 4.784, "failures": [], "structure_from_the_learned_potential": {"cubic_cell_side_angstrom": 11.343, "positions_angstrom": {"Ga": [[5.22, 6.052, 8.317], [1.02, 3.959, 8.294], [9.635, 6.091, 10.628], [1.08, 3.243, 0.163], [4.284, 9.295, 7.622], [2.941, 3.958, 3.864], [3.571, 0.113, 11.33], [8.164, 6.067, 2.284]], "O": [[5.062, 10.287, 9.035], [3.827, 0.699, 1.741], [5.383, 11.179, 3.937], [2.292, 2.896, 7.649], [1.68, 5.826, 7.993], [2.567, 9.824, 7.758], [1.608, 9.271, 1.483], [10.671, 4.482, 7.867], [10.14, 10.181, 1.577], [9.018, 1.721, 1.626], [3.664, 5.282, 2.882], [1.548, 4.247, 10.07], [8.942, 7.15, 3.538], [7.469, 4.232, 4.33], [6.509, 5.533, 9.615], [0.033, 8.66, 3.808], [7.925, 3.912, 7.14], [4.307, 9.762, 0.174], [7.566, 8.828, 6.154], [4.931, 4.436, 7.418], [2.109, 11.068, 10.366], [9.975, 7.34, 0.647], [6.485, 8.238, 8.832], [2.398, 6.481, 0.595], [9.383, 0.344, 6.506], [0.095, 6.394, 9.84], [2.356, 8.21, 10.076], [3.406, 1.507, 5.452], [4.058, 2.612, 3.205], [6.819, 6.301, 7.119], [9.691, 1.882, 8.638], [6.013, 8.289, 3.826], [9.234, 6.77, 8.819], [6.377, 2.678, 1.935], [2.684, 3.002, 0.938], [0.793, 6.803, 5.935], [11.208, 9.232, 10.411], [2.311, 10.833, 3.702], [3.252, 7.318, 4.695], [0.007, 11.041, 8.39], [9.892, 2.447, 3.957], [0.377, 8.335, 8.063], [2.947, 4.638, 5.626], [3.877, 5.885, 9.636], [9.679, 7.175, 6.383], [9.457, 11.182, 10.537], [4.648, 1.604, 10.862], [6.521, 11.15, 10.858], [1.271, 3.273, 3.79], [0.079, 4.077, 1.417], [0.521, 0.574, 1.783], [3.966, 7.98, 2.252], [5.454, 5.834, 5.0], [5.501, 2.982, 5.59], [9.017, 4.414, 2.408], [7.827, 8.918, 11.061], [10.885, 11.233, 4.147], [11.269, 1.95, 10.958], [9.427, 4.322, 10.291], [5.112, 9.841, 6.142], [8.172, 10.445, 4.217], [5.019, 4.339, 0.415], [6.269, 6.096, 2.221], [7.927, 5.993, 0.401], [7.604, 1.565, 4.288], [8.991, 9.398, 8.352], [7.481, 0.268, 8.347], [4.021, 7.325, 7.376], [7.209, 2.595, 9.581], [4.856, 1.595, 8.061], [5.293, 7.6, 11.227], [11.044, 5.567, 3.952]], "Ta": [[9.448, 11.205, 8.433], [2.689, 6.435, 6.172], [2.118, 6.21, 10.099], [7.928, 7.797, 7.657], [9.22, 0.564, 4.711], [6.172, 1.034, 9.387], [3.013, 8.341, 0.737], [1.303, 9.862, 9.12], [4.48, 2.682, 1.168], [3.997, 2.73, 6.869], [10.966, 3.856, 3.172], [7.887, 2.869, 2.981], [8.817, 3.461, 8.765], [6.055, 5.864, 0.005], [6.512, 4.516, 5.944], [10.292, 0.804, 0.661], [10.477, 7.233, 4.591], [6.436, 9.698, 4.849], [9.71, 9.095, 0.097], [11.077, 6.664, 7.863], [3.798, 0.71, 3.749], [6.033, 9.335, 10.448], [0.673, 10.354, 2.896], [4.811, 6.658, 3.428]]}}, "structure_relaxed_by_dft": {"cubic_cell_side_angstrom": 11.262, "positions_angstrom": {"Ga": [[5.334, 6.099, 8.207], [1.09, 3.949, 8.186], [9.668, 6.046, 10.566], [1.102, 3.298, 0.137], [4.233, 9.245, 7.453], [2.904, 3.905, 3.738], [3.34, 0.049, 0.074], [8.183, 6.147, 2.084]], "O": [[5.1, 10.095, 8.917], [3.72, 0.645, 1.776], [5.464, 11.106, 3.765], [2.254, 2.8, 7.543], [1.876, 5.837, 7.95], [2.593, 9.945, 7.749], [1.551, 9.188, 1.485], [10.832, 4.644, 7.55], [10.106, 10.128, 1.616], [9.014, 1.773, 1.601], [3.7, 5.224, 2.798], [1.715, 4.195, 9.937], [8.873, 7.114, 3.511], [7.486, 4.224, 4.314], [6.646, 5.074, 9.48], [0.026, 8.631, 3.796], [7.792, 3.779, 7.203], [4.195, 9.661, 0.134], [7.389, 8.786, 6.17], [4.847, 4.468, 7.341], [1.883, 10.945, 10.388], [9.875, 7.242, 0.773], [6.412, 7.894, 8.888], [2.404, 6.378, 0.566], [9.316, 0.536, 6.537], [0.205, 6.309, 9.777], [2.394, 8.131, 9.967], [3.399, 1.46, 5.424], [4.059, 2.534, 3.197], [6.887, 6.224, 7.056], [9.248, 1.962, 8.827], [6.088, 8.208, 3.697], [9.263, 6.789, 8.797], [6.321, 2.64, 1.891], [2.645, 3.034, 1.031], [0.82, 6.756, 5.882], [11.079, 9.061, 10.32], [2.325, 10.673, 3.74], [3.276, 7.257, 4.617], [11.175, 11.013, 8.35], [9.817, 2.507, 3.925], [0.505, 8.286, 7.964], [2.909, 4.552, 5.512], [4.158, 5.901, 9.691], [9.612, 7.211, 6.374], [9.379, 11.061, 10.53], [4.429, 1.489, 10.789], [6.387, 10.964, 10.869], [1.24, 3.219, 3.619], [0.063, 4.228, 1.289], [0.586, 0.603, 1.777], [3.923, 7.965, 2.279], [5.443, 5.807, 4.948], [5.498, 2.946, 5.546], [8.954, 4.448, 2.314], [7.76, 8.801, 11.049], [10.848, 11.231, 4.168], [11.228, 1.982, 10.844], [9.383, 4.299, 10.138], [4.987, 9.843, 5.938], [8.199, 10.379, 4.272], [4.979, 4.234, 0.387], [6.244, 6.008, 2.075], [7.847, 5.965, 0.232], [7.543, 1.563, 4.212], [8.756, 9.432, 8.366], [7.31, 0.335, 8.281], [4.041, 7.323, 7.279], [6.824, 2.425, 9.902], [4.729, 1.539, 8.004], [5.242, 7.513, 0.016], [11.006, 5.556, 3.897]], "Ta": [[9.287, 0.063, 8.447], [2.717, 6.36, 6.084], [2.256, 6.173, 9.955], [7.956, 7.818, 7.646], [9.184, 0.66, 4.723], [5.915, 0.829, 9.368], [2.96, 8.245, 0.757], [1.224, 9.796, 8.993], [4.428, 2.582, 1.173], [3.972, 2.726, 6.797], [10.868, 3.897, 3.049], [7.838, 2.893, 2.925], [8.141, 3.49, 9.033], [5.957, 5.725, 11.14], [6.502, 4.49, 5.902], [10.281, 0.827, 0.651], [10.398, 7.203, 4.568], [6.423, 9.646, 4.737], [9.636, 9.027, 0.154], [11.033, 6.585, 7.792], [3.811, 0.636, 3.764], [5.963, 9.147, 10.43], [0.674, 10.301, 2.912], [4.842, 6.606, 3.344]]}}, "run_times": ["melt and quench on the learned potential PET-MAD-S 1.6 (with VASP's single points, to correct its pressure), 6 runs (104 atoms): 10,879 to 11,952 s each on 4 vCPUs (AMD EPYC).", "r²SCAN+rVV10 relaxation in VASP, 6 runs (104 atoms): 1,094 to 8,450 s each on 16 vCPUs (AMD EPYC, Intel Xeon).", "r²SCAN response to a field in VASP, 4 runs (104 atoms): 1,644 to 2,389 s each on 16 vCPUs (AMD EPYC, Intel Xeon).", "r²SCAN+rVV10 force constants in VASP, 4 runs (104 atoms): 1,103 to 1,716 s each on 16 vCPUs (AMD EPYC).", "r²SCAN+rVV10 elastic constants in VASP, 6 runs (104 atoms): 1,791 to 3,433 s each on 16 vCPUs (AMD EPYC, Intel Xeon).", "HSE06 levels in VASP, 4 runs (104 atoms): 375 to 456 s each on 16 vCPUs (AMD EPYC, Intel Xeon).", "r²SCAN optical spectrum in VASP, 4 runs (104 atoms): 684 to 1,436 s each on 16 vCPUs (AMD EPYC)."]}